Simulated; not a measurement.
{"formula": "LaRh2Ga9", "space_group": "P6/mmm", "property": "magnetic ground state among collinear orders", "method": {"name": "r²SCAN", "program": "dft", "known_error": "On metals with no moment on V to Ni or in an f shell in our tests, it told rightly whether a magnet has a net moment or is an antiferromagnet in 4 of 7, gave moments to 7 of 18 that have no magnetic order, and made weak magnets' moments several times too large. Its competing phases and elements may have used any of our builds. Put on one zero, their energies agreed within 0.13 meV per atom in nine of ten, but about one magnetic run in fifty ended in another state."}, "notes": ["The moments are spins alone, and a site's is that within a sphere whose radius is about 0.4 of its atom's shortest bond.", "The polarisation is averaged over about 0.1 eV."], "caution": "Some of these results are doubtful; see the notes after them.", "values": {"magnetic_order": "ferromagnetic", "kind_of_order_is_decided_in_this_method": false, "net_moment_μB_per_formula_unit": 0.11, "magnetisation_T": 0.006, "site_moments_μB": {"La": 0.05}, "spin_polarisation_at_fermi_level_percent": 6, "list_of_orders": [{"order": "parallel spins", "energy_meV_per_magnetic_atom": 0}, {"order": "no moments", "energy_meV_per_magnetic_atom": 6.0}]}, "structure": {"cell": {"a": 8.089, "c": 3.846}, "sites": [["La", "1a", 0, 0, 0], ["Rh", "2c", "1/3", "2/3", 0], ["Ga", "3f", 0.5, 0, 0], ["Ga", "6m", 0.2014, 0.4028, 0.5]], "relaxed_in": "r²SCAN", "starting_structure": "a calculated one from the Alexandria database"}, "ground_state": {"method": "r²SCAN", "program": "dft", "energy_above_hull_meV_per_atom": 97}, "notes_on_the_results": {"notes": ["By their coarse meshes of k-points, the list's energies can be several meV off.", "The magnetic order is undecided, since the lowest states are too close to rank with confidence. The values are for one of them. DFT often gives a metal weak moments that the real one lacks, so this one's may not be real.", "This is the lowest state found from five collinear starts. The list's distances and energies, per La, are from rougher runs with fewer k-points, on the structure relaxed from parallel spins. With the full k-points, and relaxed only where that promised a gain, the best other state lies 0.3 meV per La higher."]}}